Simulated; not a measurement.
{"formula": "Ag3In", "space_group": "Pm-3m", "property": "surface energy and work function", "of": {"face": "(1 1 0)", "termination": "half a plane of AgIn, with 2 Ag at 1.48 Å beneath it as cut"}, "method": {"name": "r²SCAN on a slab", "program": "dft", "known_error": "In our r²SCAN tests, work functions were 0.2 eV too low on average and up to 0.7 (37 faces of 16 crystals), and five elements' mean surface energies within 21% of measurement; compounds' are untested."}, "notes": ["The surface stress is rough: in our test on one face of a metal, it went from 0.8 to 1.9 N/m with the mesh and the thickness.", "The cut leaves half of one plane on each side, and a face that ends in a whole plane can have very different values.", "The cut breaks 24.2 Ag–Ag (2.96 Å) and 24.2 Ag–In (2.96 Å) bonds per nm², for the two new faces together.", "The slab is bare and stoichiometric. A learned potential (PET-OMat) chose its cut and starting positions, from which r²SCAN relaxed it. A reconstruction may have been missed, and no other thickness was tried.", "The remaining notes are on the crystal's structure and ground state.", "A real form can lie above another if it is made at high pressure or temperature. DFT can also misrank two forms, as r²SCAN puts rutile above anatase, and hcp Co above bcc."], "caution": "The crystal's structure or ground state is in some doubt; see the notes after the results.", "structure": {"cell": {"a": 4.186}, "sites": [["Ag", "3c", 0, 0.5, 0.5], ["In", "1a", 0, 0, 0]], "relaxed_in": "r²SCAN", "starting_structure": "a measured one from the Crystallography Open Database", "slab": {"atoms": 40, "thickness_A": 14.8, "surface_cell": {"a": 5.92, "b": 8.37, "gamma": 90.0}}}, "values": {"surface_energy_J_per_m2": 0.91, "work_function_eV": 4.34, "tensile_surface_stress_averaged_over_directions_N_per_m": 1.0, "outer_atoms_move_out_from_slab_middle_A": {"Ag": -0.18, "In": -0.06}}, "ground_state": {"method": "r²SCAN", "program": "dft", "energy_above_hull_meV_per_atom": 13, "magnetic_order": "none"}, "notes_on_the_results": {"notes": ["Another cut of this face gives 0.92 J/m², as the mean of its two sides.", "Another cut of this face gives 0.87 J/m².", "The remaining notes are on the crystal's structure and ground state.", "The crystal lies 13 meV per atom above another structure of this formula, one built by analogy with a form of Au₃In, in space group Pmmn."]}, "run_times": {"this_property": ["The learned potential PET-OMat, screening and relaxations of candidate slabs, 3 runs (at most 112 atoms): from 26 s (1 face) to 71 s (8 faces) on 16 vCPUs (AMD EPYC), summing to 2.1 min.", "r²SCAN relaxation in a fixed cell, 6 runs (cell with vacuum): from 21 s (24 atoms, 49 k-points, 3 steps) to 5.2 min (40 atoms, 35 k-points, 3 steps) on 16 vCPUs, summing to 14 min.", "r²SCAN single point, 5 runs (cell with vacuum): from 30 s (24 atoms, 100 k-points) to 3.2 min (40 atoms, 70 k-points) on 16 vCPUs, summing to 9.0 min.", "r²SCAN single point, 6 runs: from 8 s (4 atoms, 2,704 k-points) to 48 s (16 atoms, 169 k-points, cell with vacuum) on 4 vCPUs (AMD EPYC), summing to 2.7 min.", "Together these used 6.8 vCPU-hours.", "These runs were for 6 cuts of its faces together."]}}